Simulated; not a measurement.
{"formula": "CaV2O6", "space_group": "P-31m", "property": "elastic stiffness", "method": {"name": "r²SCAN, from the stresses under strains of about 1% with the atoms relaxed, at 0 K", "program": "dft", "known_error": "In our tests of r²SCAN on semiconductors and insulators without moments, the bulk modulus was typically 6% from the measured one (167 crystals), and the shear modulus 4%, mostly too high (57)."}, "notes": ["The constants are the independent ones, in Voigt's notation, with x along a and y in the plane of a and b.", "The first three moduli are a polycrystal's, as Hill's means of Reuss's and Voigt's bounds, and they give the sound speeds and the Debye temperature. The hydrostatic bulk modulus is a single crystal's, in the limit of zero pressure. The minimum conductivity is Cahill's estimate of what vibrations alone would carry in the same solid fully disordered, at high temperature, and isn't the crystal's.", "An elastically stable crystal can still have unstable vibrations.", "The remaining notes are on the crystal's structure and ground state.", "In our tests on thirteen oxides of pentavalent V, the gap in r²SCAN was from 13% narrower than the measured one to 30% wider, and more often wider."], "caution": "Some of these results are doubtful; see the notes after them.", "values": {"bulk_modulus_GPa": 122, "shear_modulus_GPa": 46.6, "young_modulus_GPa": 124, "poisson_ratio": 0.33, "elastically_stable": true, "elastic_constants_GPa": {"C11": 260, "C12": 142, "C13": 66.6, "C33": 132, "C44": 44.0, "C15": 27.3}, "density_g_per_cm3": 3.75, "hydrostatic_bulk_modulus_GPa": 111, "bulk_modulus_bounds_GPa": [111, 134], "shear_modulus_bounds_GPa": [38.7, 54.5], "universal_anisotropy_index": 2.3, "bulk_over_shear_modulus": 2.62, "young_moduli_along_x_y_z_GPa": [134, 134, 110], "linear_compressibilities_along_x_y_z_per_TPa": [1.48, 1.48, 6.09], "longitudinal_sound_speed_km_per_s": 7.01, "transverse_sound_speed_km_per_s": 3.53, "mean_sound_speed_km_per_s": 3.95, "debye_temperature_K": 518, "minimum_lattice_thermal_conductivity_W_per_m_K": 1.5}, "measured": ["Measured on CaV2O6 (C2/m): bulk modulus 49.1 GPa (powder, high-pressure synchrotron X-ray diffraction)."], "structure": {"cell": {"a": 4.924, "c": 5.025}, "sites": [["Ca", "1a", 0, 0, 0], ["V", "2d", "1/3", "2/3", 0.5], ["O", "6k", 0.3786, 0, 0.2923]], "relaxed_in": "r²SCAN", "starting_structure": "a calculated one from the Open Quantum Materials Database"}, "ground_state": {"method": "r²SCAN", "program": "dft", "energy_above_hull_meV_per_atom": 88, "magnetic_order": "none"}, "notes_on_the_results": {"notes": ["The crystal is so anisotropic that its polycrystal's shear modulus, and what follows from that, is only a rough guide.", "The remaining notes are on the crystal's structure and ground state.", "The crystal lies 88 meV per atom above another structure of this formula, one from the Materials Project in space group C2/m."]}, "run_times": {"this_property": ["r²SCAN relaxation in a fixed cell for the elastic constants, 4 runs (9 atoms, 6×6×6 k-mesh): from 7 s (5 steps) to 18 s (4 steps) on 16 vCPUs, summing to 43 s."]}}